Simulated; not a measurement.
{"subject": "Diffusion of one Cl adatom on Ir(111)", "series": ["Adatoms on Ir(111), in which the adatom changes", "Cl adatoms on metals' close-packed faces, in which the substrate's metal changes"], "substrate": "The cell has Ir₆₄ and one adatom, in 10.84 × 10.84 Å at 60°, and is 22.1 Å high. It was cut from the fcc crystal (a = 3.834 Å in r²SCAN+rVV10), with close-packed rows along x, and its lowest 32 atoms are held. The clean slab was relaxed in each semilocal method, also from one random shake, which found nothing lower by over 0.02 eV. No other reconstruction was tried, whatever the real face does.", "method": {"r²SCAN+rVV10": "Plane-wave PAW in the DFT code, with a cutoff of 570 eV (the middle of a smooth one), 3 × 3 k-points centred on Γ, Gaussian smearing of 0.15 eV extrapolated to zero, and a dipole correction. Sites and saddles were run without spin, unless a test of each found a lower magnetic state. Each site and saddle is converged to 0.03 eV/Å on DFT's own forces, and each saddle's DFT curvature along its path is negative or nearly zero, unless a doubt says otherwise. Forces had an SCF tolerance of 1e-6 eV an atom, which is looser than the default. Each energy had the default, and the program's search for lower electronic states.", "PBEsol": "Converged in the same way at its own lattice constant (-0.1%), with a cutoff of 420 eV. Its points began at r²SCAN+rVV10's, and it had no search of its own for other sites or paths.", "RPBE": "Converged in the same way at its own lattice constant (+1.4%), with a cutoff of 420 eV. Its points began at r²SCAN+rVV10's, and it had no search of its own for other sites or paths.", "search": "The learned potential PET-MAD-S v1.6.0, corrected to this case's 13 r²SCAN+rVV10 points, proposed the structures. From 6 unlike places it found 3 sites and traced 3 paths between sites. Exchange with the surface's atoms isn't covered. Every energy here is DFT's, but which sites a saddle joins, and the stability of each point in other directions, rest on that corrected potential.", "left_out": "The energies have no zero-point or thermal part, and no spin–orbit coupling. The cell is neutral, and the surface has no defects but those named."}, "known_errors": ["Against 87 measured barriers on flat faces, mostly of metals, r²SCAN+rVV10's median error is 26% (0.08 eV), more often too high than too low, which misses our mark of 20%. Between cases that share an adatom or a substrate and differ by over 0.1 eV, it has the right order in 169 of 186 pairs, with a mean error of 47% of the mean difference. The measurements have errors too, and those of different laboratories sometimes differ severalfold. On the 67 that all three have, the median errors are 25% in r²SCAN+rVV10, 26% in PBEsol and 19% in RPBE.", "Against 26 measured adsorption energies of metal atoms, nearly all on metals, r²SCAN+rVV10's median error is 26% (0.53 eV; always guessing the measured median gives 15%), and it binds too strongly in 21. That misses our mark of 10%.", "A harder search from other starts, begun on another potential, was made for 24 random cases of this sort. It changed none of 31 barriers by over 0.03 eV, and 2 more had a value in only one of the searches. Rearranged structures are only met by chance, and it met one over 0.1 eV below the usual search's lowest in 1 of those cases. In one its lowest site was 1.6 eV (20%) higher.", "In 15 random cases on flat metals, two more layers with a finer k-mesh and more vacuum changed barriers by a mean of 0.01 eV (2% of their mean size) and at most 0.03 eV, and adsorption energies by a mean of 0.04 eV (1% or less of their mean size) and at most 0.14 eV. In 1 case the larger cell gave no barrier. In one more the two cells' lowest sites were unlike structures, 2.8 eV apart.", "In 11 random cases on flat metals, a wider cell changed barriers by a mean of 0.01 eV (3% of their mean size) and at most 0.07 eV, and adsorption energies by a mean of 0.04 eV (1% of their mean size) and at most 0.11 eV. In one more the two cells' lowest sites were unlike structures, 1.1 eV apart."], "meanings": "An adsorption energy is from the clean slab and the free atom, and is negative where the atom binds. A barrier for hopping is the highest saddle on the lowest route that was found from the adatom's lowest site to a copy of it, less that site's energy. A structure counts as rearranged, and not as a site, if an atom of the slab has left its place, or if the adatom lies over 2 Å below where it would touch the slab from above (by covalent radii).", "energies_eV": {"barrier for hopping, in the easiest direction": {"r²SCAN+rVV10": 0.152, "PBEsol": 0.157, "RPBE": 0.126}, "adsorption energy": {"r²SCAN+rVV10": -3.189, "PBEsol": -3.317, "RPBE": -2.505}}, "agreement_between_methods": ["The barrier for hopping spans 0.031 eV among these 3 methods, or 21% of their mean size.", "The adsorption energy spans 0.812 eV among these 3 methods, or 27% of their mean size.", "They agree on the sign of each energy that more than one of them gives."], "rates_per_second": {"about": "At 25, 100, 250 and 400 °C, for crossing one copy of that saddle from the site that its barrier counts from, by transition-state theory with no tunnelling or recrossing. Every method takes r²SCAN+rVV10's prefactors, which treat the adatom alone, on a held slab, as a quantum harmonic oscillator. The prefactors haven't been checked against measurements, and an error of 0.1 eV in a barrier changes a rate 49-fold at 25 °C and 5.6-fold at 400 °C.", "hopping, in the easiest direction": {"prefactor": "3.8e12, 3.8e12, 3.8e12, 3.7e12 (from vibrations of 3.6, 3.6 and 6.8 THz at the site, and 3.4 and 6.8 THz across the saddle)", "note": "The barrier is under 3 kT from 250 °C in RPBE, and from 400 °C in r²SCAN+rVV10 and PBEsol. The motion is then no longer by separate hops, and the rate is only a scale.", "r²SCAN+rVV10": "1.0e10, 3.3e10, 1.3e11, 2.7e11", "PBEsol": "8.4e9, 2.9e10, 1.2e11, 2.5e11", "RPBE": "2.8e10, 7.5e10, 2.3e11, 4.3e11", "fastest_over_slowest": "3.3, 2.6, 2, 1.7"}}, "routes_in_r²SCAN+rVV10": {"barrier for hopping, in the easiest direction": "Routes of this height span the whole plane. On the corrected potential one of them has 2 moves, of 1.6 and 1.6 Å, and advances by (-2.7, 0.0) Å."}, "sites_and_saddles_in_r²SCAN+rVV10": {"lowest site": {"place": "an fcc hollow (above no atom of the second layer)", "nearest_neighbours_A": "3 Ir at 2.49", "height_over_the_clean_slab's_outermost_atom_A": 1.92, "most_displaced_atom_of_the_slab": "Ir, by 0.05 Å", "adatom's_Bader_charge_e": -0.37, "adatom's_Hirshfeld_moment_muB": 0.0, "change_in_the_work_function_eV": -0.17, "atoms_around_the_adatom_A": "Cl 0.00 0.00 0.00; Ir 1.40 -0.81 -1.90; Ir 0.00 1.61 -1.90; Ir -1.40 -0.81 -1.90; Ir 2.74 1.58 -1.93; Ir 0.00 -3.17 -1.93; Ir -2.74 1.58 -1.93"}, "saddle of the hop": {"energy_over_the_lowest_site_eV": 0.152, "place": "0.2 Å from an hcp hollow (above an atom of the second layer)", "nearest_neighbours_A": "2 Ir at 2.47, 1 Ir at 2.70", "height_over_the_clean_slab's_outermost_atom_A": 2.01, "most_displaced_atom_of_the_slab": "Ir, by 0.04 Å", "adatom's_Bader_charge_e": -0.37, "adatom's_Hirshfeld_moment_muB": 0.0, "change_in_the_work_function_eV": -0.11, "adatom's_rough_share_of_the_motion_along_the_path": 0.96, "atoms_around_the_adatom_A": "Cl 0.00 0.00 0.00; Ir -1.17 0.91 -1.97; Ir 0.20 -1.47 -1.97; Ir 1.57 0.91 -2.00; Ir -2.56 -1.48 -2.02; Ir 0.19 3.27 -2.02; Ir 2.93 -1.47 -2.02; Ir 0.19 0.11 -4.19"}, "other site 1": {"energy_over_the_lowest_site_eV": 0.148, "place": "an hcp hollow (above an atom of the second layer)", "nearest_neighbours_A": "3 Ir at 2.52", "height_over_the_clean_slab's_outermost_atom_A": 1.99, "most_displaced_atom_of_the_slab": "Ir, by 0.04 Å", "adatom's_Bader_charge_e": -0.36, "adatom's_Hirshfeld_moment_muB": 0.0, "change_in_the_work_function_eV": -0.14, "atoms_around_the_adatom_A": "Cl 0.00 0.00 0.00; Ir 1.37 0.79 -1.96; Ir -1.37 0.79 -1.96; Ir 0.00 -1.58 -1.96; Ir 0.00 3.16 -2.00; Ir 2.74 -1.58 -2.00; Ir -2.74 -1.58 -2.00; Ir 0.00 0.00 -4.17"}}, "clean_surface": {"work_function_eV": {"r²SCAN+rVV10": 5.57, "PBEsol": 5.57, "RPBE": 5.31}, "top_layer's_d_band_centre_from_the_Fermi_level_eV": {"r²SCAN+rVV10": {"Ir": -2.32}}}, "free_atom": {"moment_muB": {"r²SCAN+rVV10": 1.0, "PBEsol": 1.0, "RPBE": 1.0}}, "run_times": ["r²SCAN+rVV10 relaxation of a bulk metal in the DFT code (1 atoms): 12 s on 8 vCPUs (AMD EPYC).", "r²SCAN+rVV10 relaxation of a clean slab (64 atoms): 551 s on 16 vCPUs (AMD EPYC).", "search for sites and paths on the learned potential PET-MAD-S v1.6.0 (65 atoms): 130 s on 8 vCPUs (AMD EPYC).", "r²SCAN+rVV10 single points that steer the search in the DFT code, 2 runs (65 atoms): 124 to 332 s each on 16 vCPUs (Intel Xeon).", "search for sites and paths on the learned potential PET-MAD-S v1.6.0, corrected to the DFT points so far, 3 runs (65 atoms): 99 to 271 s each on 8 vCPUs (AMD EPYC).", "r²SCAN+rVV10 points that settle a minimum, and its search for lower states, in the DFT code, 2 runs (65 atoms): 526 to 1,117 s each on 16 vCPUs (AMD EPYC, Intel Xeon).", "r²SCAN+rVV10 points that settle a saddle, and its search for lower states, in the DFT code (65 atoms): 1,455 s on 16 vCPUs (Intel Xeon).", "r²SCAN+rVV10 single point of a clean slab, with the search for lower states, in the DFT code (64 atoms): 474 s on 16 vCPUs (AMD EPYC).", "r²SCAN+rVV10 states of a free atom in the DFT code (1 atoms): 914 s on 8 vCPUs (Intel Xeon).", "r²SCAN+rVV10 single points for the adatom's vibrations in the DFT code, 2 runs (65 atoms): 355 to 497 s each on 16 vCPUs (AMD EPYC, AMD EPYC 9755).", "PBEsol relaxation of a bulk metal in the DFT code (1 atoms): 8 s on 8 vCPUs (AMD EPYC).", "PBEsol relaxation of a clean slab, 2 runs (64 atoms): 17 to 185 s each on 16 vCPUs (AMD EPYC).", "PBEsol single point of a clean slab, with the search for lower states, in the DFT code (64 atoms): 175 s on 16 vCPUs (AMD EPYC).", "PBEsol states of a free atom in the DFT code (1 atoms): 29 s on 8 vCPUs (AMD EPYC).", "PBEsol points that settle a minimum, and its search for lower states, in the DFT code, 2 runs (65 atoms): 274 to 276 s each on 16 vCPUs (AMD EPYC, Intel Xeon 6975P-C).", "PBEsol points that settle a saddle, and its search for lower states, in the DFT code (65 atoms): 463 s on 16 vCPUs (Intel Xeon).", "RPBE relaxation of a bulk metal in the DFT code (1 atoms): 9 s on 8 vCPUs (AMD EPYC).", "RPBE relaxation of a clean slab, 2 runs (64 atoms): 16 to 190 s each on 16 vCPUs (AMD EPYC).", "RPBE single point of a clean slab, with the search for lower states, in the DFT code (64 atoms): 210 s on 16 vCPUs (AMD EPYC).", "RPBE states of a free atom in the DFT code (1 atoms): 31 s on 8 vCPUs (AMD EPYC).", "RPBE points that settle a minimum, and its search for lower states, in the DFT code, 2 runs (65 atoms): 296 to 346 s each on 16 vCPUs (AMD EPYC).", "RPBE points that settle a saddle, and its search for lower states, in the DFT code (65 atoms): 373 s on 16 vCPUs (Intel Xeon)."]}